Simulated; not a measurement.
{"formula": "WOI3", "space_group": "P4_2/mnm", "property": "band gap", "method": {"name": "HSE06, without phonons or spin–orbit coupling", "program": "dft", "known_error": "In our one test on a magnet of a 4d or 5d metal HSE06's gap was about 2 eV wider than the measured one, and in 44 magnetic insulators of 3d metals it missed by 0.7 eV on average."}, "notes": ["Spin–orbit coupling, which is left out, may narrow this gap.", "In our tests on 207 iodides, it took 0.2 eV off the gap in the median, and up to 0.5.", "An atomic sphere holds only a third to three quarters of a 4d or 5d ion's spin.", "The remaining notes are on the crystal's structure and ground state.", "The magnetic orders were compared without spin–orbit coupling, which is strong on W, and can change which is lowest.", "r²SCAN+U+rVV10 can choose the wrong magnetic order, or give one to a crystal that really has none.", "A U can give moments to a compound with one d electron that really has none, as it does the metal SrVO₃, and VO₂, whose ions really pair."], "caution": "The crystal's structure or ground state is in some doubt; see the notes after the results.", "values": {"band_gap_eV": 1.12, "gap_type": "direct", "valence_top_at": "Γ", "conduction_bottom_at": "Γ", "least_direct_gap_eV": 1.12, "band_gap_with_spin_orbit_eV": null, "sizes_of_the_largest_moments_within_atomic_spheres_μB": {"W": 0.4}}, "structure": {"cell": {"a": 12.693, "c": 3.784}, "sites": [["W", "4f", 0.116, 0.116, 0], ["O", "4g", 0.3888, 0.6112, 0], ["I", "4g", 0.1075, 0.8925, 0], ["I", "8i", 0.1089, 0.3273, 0]], "relaxed_in": "r²SCAN+U+rVV10 (U = 3 eV on W)", "starting_structure": "a calculated one from the Materials Project"}, "ground_state": {"method": "r²SCAN+U+rVV10", "program": "dft", "energy_above_hull_meV_per_atom": 17, "band_gap_eV": 0.68, "band_gap_with_spin_orbit_eV": 0.62, "magnetic_order": "antiferromagnetic"}, "notes_on_the_results": {"notes": ["HSE06 with spin–orbit coupling isn't set up here for magnets. The change that the coupling makes in r²SCAN+U+rVV10 would leave a gap of 1.06 eV, but what it does to this partly filled shell there needn't hold in HSE06.", "The remaining notes are on the crystal's structure and ground state.", "Learned potentials relaxed some other structures of this formula and put them higher, and DFT didn't calculate them, so one may still be lower.", "A U works against bonds between atoms of Mo or W, and favours moments in their place. In this crystal, atoms of Mo or W have moments, and their polyhedra share edges or faces. Not all such neighbours really bond. But if these do, their moments, their couplings and the gap may be false, and a form with shorter bonds may be more stable. An oxide may also seem much more stable than it is: of 36 with such moments, the U lowered the energy above the hull in 28, and by over 100 meV per atom in 11.", "The gap in r²SCAN+U+rVV10 may be too narrow, but a U on Mo or W can also open a gap in a crystal that is really a metal."]}, "run_times": {"this_property": ["HSE06 single point with band energies (20 atoms, 12 k-points, bands at 5 k-points, spin-polarised): 73 s on 16 vCPUs (AMD EPYC).", "HSE06 single point with band energies (20 atoms, 12 k-points, bands at 5 k-points, spin-polarised): 58 s on 32 vCPUs (AMD EPYC).", "PBEsol+U single point, 2 runs (20 atoms, 4 k-points, spin-polarised): 9 to 11 s each on 4 vCPUs (AMD EPYC).", "PBEsol+U search for the lowest filling of the orbitals (20 atoms, 4 k-points, spin-polarised, light settings): 31 s on 4 vCPUs (AMD EPYC).", "Together these used 54 vCPU-minutes."]}}